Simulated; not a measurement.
{"conductor": "Al3Ti (D022)", "grain_boundary": "asymmetric 83° boundary (0 1 -3)/(-5 6 7)", "series": ["Asymmetric high-angle grain boundaries in Al3Ti (D022)"], "method_of_the_energies": "Plane-wave PAW DFT in our DFT code, at 0 K, without vibrations or spin–orbit coupling. The periodic cell has 288 atoms, and two boundaries about 17 Å apart, which an inversion makes alike. r²SCAN relaxed its atoms (to 0.015 eV/Å, on a coarser mesh, and without the program's test for saddles) and its third vector. The energies are single points on a mesh of 14 k-points in the whole zone, in a single layer along the normal, with a Gaussian smearing of 0.15 eV extrapolated to none, and with the search for lower electronic states on. Those in PBEsol and RPBE are on r²SCAN's structures, scaled evenly to each method's own bulk volume. The plane waves fade out smoothly around 450 eV in r²SCAN, 450 eV in PBEsol and 450 eV in RPBE. The boundary's energy is the excess over the perfect crystal, strained as each grain is, on the same k-points in the plane, so that much of their error cancels.", "method_of_the_resistance": "Landauer transmission at zero bias between two semi-infinite perfect crystals, from plane-wave PAW DFT in our DFT code, in r²SCAN, PBEsol and LAK (the meta-GGA of Lebeda, Aschebrock and Kümmel), all on one structure. The junction's potential comes from a slab of 409 atoms, with about 15 Å or more of each crystal, k-points that span 38 Å or more, a Gaussian smearing of 0.1 eV and no search for lower electronic states. Each crystal's potential comes from a bulk run of its own. The plane waves fade out smoothly around 360 eV in r²SCAN, 330 eV in PBEsol and 570 eV in LAK. The conductance per area, G, is averaged over the electrons' energies at 300 K, with the atoms at rest, and is summed over 34 inequivalent k-points in r²SCAN, on a fixed mesh of 8×8. With G₁ and G₂ the perfect crystals' ballistic conductances, the specific resistance is 1/G − (1/G₁ + 1/G₂)/2, a formula that takes the arriving electrons' directions to be randomised. 1 fΩ m² is 10⁻¹⁵ Ω m². The junction is one boundary of the periodic cell, cut midway to the next on each side, and not relaxed again. The program's second, refined self-consistent run was left out.", "structure_found_by": "Learned potentials only proposed the structures. 4 independent searches, and one more from their best, made 16,772 trials on the learned NEP89 and PET-MAD-XS, many with annealing, that varied the grains' slide and the boundary's number of atoms, and exchanged unlike atoms, at the crystal's own composition. The learned PET-MAD ranked the best, and another learned potential annealed the lowest again. r²SCAN relaxed 12 candidates, and this is the lowest that ended soundly, as the relaxation's mesh ranked them. No larger repeat was tried, and the search kept the boundary to a layer about 10 Å thick.", "tests": "These tests began from our usual meshes, which have a single layer of k-points along the normal. We tested one randomly drawn high-angle boundary in each of nine conductors, in r²SCAN. Grains about 1.7 times as thick changed the energy by at most 3%. Outside MoSi2, they changed the resistance by 4% in Cu and by under 2% in the rest. In six, 18 Å of each crystal in place of 11, and a finer sum over k-points, each changed the resistance by under 1%. MoSi2's changed by 7% with a longer slab and by 2% with a finer sum. Searches twice as long, from other seeds, changed the energy by at most 1.9% for eight boundaries in elemental metals and eight in compounds, but two of their resistances by 5 and 9%. For one boundary each in CoAl, RhAl, IrAl, NiSi and NiSi2, 22 Å of each crystal in place of 15 changed the resistance by at most 0.4%, though a crystal's potential had strayed by up to 0.5 eV. On 15 ordered grain boundaries in 11 conductors, 25 Å of each crystal in the slab changed the resistance by at most 0.5%. As a second code, SIESTA with TBtrans repeated 21 of our smaller general boundaries and faults in PBEsol, on the same structures and by the same formula. Of those, 9 had guests, and all were drawn at random. Our DFT code's whole resistance differed from SIESTA's by a median 0.9%, and by at most 19%.", "lab_check": "We found no usable measurement of the resistance of a boundary or fault in such a compound. On elemental metals' clean boundaries this method missed its lab check, as in earlier studies, since real polycrystals resisted up to several times as much. These energies haven't been compared with measurements.", "geometry": {"chosen": "At random, from the boundaries with unlike planes on the two sides that fit a small periodic cell, are turned by over 15° and lie over 10° from a symmetric one. Those angles are the ordered crystal's, and not its underlying fcc lattice's. Boundaries whose cell can't have both a centre of inversion and the crystal's composition were passed over. It stands for a general boundary, but isn't a draw from a real film's.", "lower grain": {"plane": "(0 1 -3)", "along_x": "[-5 -3 -1]"}, "upper grain": {"plane": "(-5 6 7)", "along_x": "[-5 -3 -1]"}, "disorientation_deg": 83, "that_smallest_equivalent_rotation's_axis_from_the_boundary's_normal_deg": 90, "largest_strain_of_either_grain_in_the_plane_percent": 0.84, "r²SCAN_lattice_constants_A": [3.825, 3.825, 8.561]}, "doubts": ["Some of these results are doubtful; see the notes after them."], "energy_J_m2": {"r²SCAN": 1.38, "PBEsol": 1.33, "RPBE": 1.21}, "resistance": {"r²SCAN": {"specific_resistance_fOhm_m2": 2.46, "conductance_per_fOhm_m2": 0.2276, "perfect_crystal's_ballistic_conductance_per_fOhm_m2": {"lower grain": 0.523, "upper grain": 0.511}, "percent_of_channels_reflected": {"lower grain": 56.5, "upper grain": 55.5}, "percent_that_must_reflect_for_want_of_a_channel_at_the_same_wavevector_of_this_cell": {"lower grain": 12.0, "upper grain": 10.0}, "change_in_the_resistance_on_every_other_k_point_percent": 3.3}, "PBEsol": {"specific_resistance_fOhm_m2": 2.45, "conductance_per_fOhm_m2": 0.2277, "perfect_crystal's_ballistic_conductance_per_fOhm_m2": {"lower grain": 0.521, "upper grain": 0.508}, "percent_of_channels_reflected": {"lower grain": 56.3, "upper grain": 55.2}, "percent_that_must_reflect_for_want_of_a_channel_at_the_same_wavevector_of_this_cell": {"lower grain": 12.0, "upper grain": 9.0}, "change_in_the_resistance_on_every_other_k_point_percent": 3.2}, "LAK": {"specific_resistance_fOhm_m2": 2.45, "conductance_per_fOhm_m2": 0.2285, "perfect_crystal's_ballistic_conductance_per_fOhm_m2": {"lower grain": 0.524, "upper grain": 0.513}, "percent_of_channels_reflected": {"lower grain": 56.4, "upper grain": 55.5}, "percent_that_must_reflect_for_want_of_a_channel_at_the_same_wavevector_of_this_cell": {"lower grain": 12.0, "upper grain": 10.0}, "change_in_the_resistance_on_every_other_k_point_percent": 3.0}}, "its_range_across_methods_as_percent_of_their_mean": 0.5, "resistivity_that_one_such_boundary_across_a_line_every_10_nm_would_add_uOhm_cm": {"r²SCAN": 24.6, "PBEsol": 24.5, "LAK": 24.5}, "resistance_over_that_of_a_wall_that_scatters_every_electron_at_random": {"r²SCAN": 1.3, "PBEsol": 1.3, "LAK": 1.3}, "copper_by_the_same_methods": {"of": "the mean of six asymmetric high-angle grain boundaries", "specific_resistance_fOhm_m2": {"r²SCAN": 0.185, "PBEsol": 0.184, "LAK": 0.19}, "this_one's_over_that": {"r²SCAN": 13, "PBEsol": 13, "LAK": 13}}, "another_form_of_this_boundary": {"about": "In r²SCAN, the next form, as the relaxation's mesh ranked them.", "energy_J_m2": 1.38, "specific_resistance_fOhm_m2": 2.27}, "the_boundary": {"about": "In r²SCAN, against the perfect crystal with as many atoms. An atom is disturbed if its dozen or so nearest neighbours lie, as a root mean square, over 0.27 Å from their places on either side, where one of the wrong element counts as missing.", "repeat's_area_A2": 137.3, "excess_volume_A3_per_A2": 0.26, "disturbed_atoms_per_nm2": 32.8, "thickness_of_their_layer_A": 5.9, "change_in_pairs_within_3.35_A_per_nm2": {"Al–Al": -8.0, "Al–Ti": -9.5, "Ti–Ti": 2.2}, "shortest_distances_A": {"Al–Al": {"here": 2.48, "in_the_bulk": 2.7}, "Al–Ti": {"here": 2.5, "in_the_bulk": 2.7}, "Ti–Ti": {"here": 2.93, "in_the_bulk": 3.82}}, "roomiest_hole's_distance_to_its_atoms_A": {"here": 2.26, "in_the_bulk": 1.92}}, "structure": {"repeat_in_the_plane_A": [[11.9442, 0.0, 0.0], [3.5161, 11.4963, 0.0]], "lower_crystal": {"fills_the_heights_below_A": -0.286, "vectors_A": [[-3.0921, -2.2993, 0.0], [5.7601, -4.5985, 0.0], [-1.8032, 2.4557, 2.2842]], "atoms_A": [["Ti", 9.027, -0.915, 3.426], ["Al", 7.518, 1.15, 0.0], ["Al", 7.371, 1.344, 2.856], ["Al", 6.727, -1.031, 1.713]]}, "atoms_between_A": [["Al", 7.524, 1.151, -0.006], ["Al", 10.616, 3.453, -0.004], ["Al", 1.758, 5.748, 0.0], ["Al", 4.845, 8.043, 0.004], ["Al", 7.936, 10.346, 0.006], ["Al", 3.422, 3.49, 0.566], ["Al", 12.272, 1.189, 0.569], ["Al", 6.507, 5.792, 0.573], ["Al", 9.588, 8.083, 0.575], ["Al", 12.683, 10.379, 0.578], ["Ti", 5.082, 1.236, 1.129], ["Ti", 5.483, 10.423, 1.132], ["Ti", 8.167, 3.527, 1.144], ["Ti", 11.257, 5.826, 1.145], ["Ti", 14.339, 8.12, 1.15], ["Al", 9.816, 1.265, 1.702], ["Al", 12.919, 3.572, 1.703], ["Al", 10.234, 10.465, 1.709], ["Al", 7.143, 8.173, 1.718], ["Al", 4.06, 5.876, 1.721], ["Al", 2.626, 1.318, 2.252], ["Al", 5.716, 3.623, 2.263], ["Al", 8.804, 5.917, 2.268], ["Al", 14.975, 10.509, 2.278], ["Al", 11.882, 8.206, 2.282], ["Al", 7.778, 10.556, 2.83], ["Al", 7.365, 1.338, 2.844], ["Al", 10.475, 3.645, 2.849], ["Al", 13.556, 5.942, 2.857], ["Al", 4.696, 8.255, 2.86], ["Ti", 12.117, 1.392, 3.417], ["Ti", 12.517, 10.571, 3.424], ["Ti", 9.436, 8.285, 3.431], ["Ti", 6.372, 5.997, 3.44], ["Ti", 3.287, 3.693, 3.446], ["Al", 4.939, 1.431, 3.967], ["Al", 8.026, 3.717, 3.974], ["Al", 5.331, 10.631, 3.988], ["Al", 14.183, 8.33, 3.994], ["Al", 11.108, 6.028, 4.013], ["Al", 9.616, 1.474, 4.511], ["Al", 12.754, 3.781, 4.53], ["Al", 10.075, 10.68, 4.542], ["Al", 3.908, 6.114, 4.549], ["Al", 7.004, 8.402, 4.575], ["Al", 2.479, 1.52, 5.021], ["Al", 14.801, 10.711, 5.107], ["Al", 8.68, 6.103, 5.119], ["Al", 5.598, 3.798, 5.121], ["Al", 11.721, 8.41, 5.144], ["Ti", 7.633, 10.796, 5.621], ["Ti", 10.34, 3.834, 5.713], ["Ti", 4.569, 8.502, 5.734], ["Ti", 13.408, 6.126, 5.76], ["Ti", 7.146, 1.543, 5.825], ["Al", 6.22, 6.199, 6.156], ["Al", 11.924, 1.594, 6.2], ["Al", 3.198, 4.009, 6.208], ["Al", 9.27, 8.452, 6.271], ["Al", 12.287, 10.769, 6.336], ["Al", 7.842, 4.012, 6.704], ["Al", 4.561, 1.731, 6.766], ["Al", 14.001, 8.564, 6.811], ["Al", 10.885, 6.213, 6.873], ["Al", 5.241, 11.183, 6.955], ["Al", 9.488, 1.632, 7.21], ["Al", 12.691, 3.948, 7.317], ["Al", 9.733, 10.845, 7.346], ["Al", 3.651, 6.237, 7.549], ["Al", 7.083, 9.168, 7.638], ["Ti", 14.589, 10.972, 7.876], ["Ti", 11.594, 8.61, 8.007], ["Al", 4.358, 8.966, 8.257], ["Ti", 8.507, 6.088, 8.278], ["Ti", 5.604, 4.13, 8.289], ["Al", 13.089, 6.328, 8.398], ["Al", 5.901, 6.967, 8.5], ["Al", 10.336, 3.903, 8.619], ["Al", 3.088, 3.079, 8.735], ["Ti", 0.72, 1.805, 9.008], ["Al", 7.899, 2.744, 9.041], ["Al", 5.654, 1.413, 9.213], ["Al", 3.205, 0.195, 9.279], ["Ti", 11.529, 11.208, 9.362], ["Al", 10.17, 1.262, 9.608], ["Al", 8.994, 10.067, 9.797], ["Al", 13.732, 9.403, 9.834], ["Al", 4.333, 10.766, 9.967], ["Ti", 6.526, 8.924, 10.248], ["Al", 11.09, 5.88, 10.364], ["Al", 4.046, 7.854, 10.491], ["Al", 11.292, 8.606, 10.542], ["Al", 8.837, 7.465, 10.564], ["Al", 3.932, 5.127, 10.615], ["Al", 6.503, 6.177, 10.79], ["Ti", 13.564, 6.842, 10.801], ["Al", 1.507, 4.083, 10.849], ["Ti", 8.759, 4.596, 10.942], ["Al", 6.267, 3.486, 11.098], ["Ti", 3.874, 2.306, 11.267], ["Al", 11.08, 2.986, 11.276], ["Al", 8.571, 1.815, 11.573], ["Al", 1.427, 1.292, 11.639], ["Al", 6.162, 0.628, 11.736], ["Ti", 10.949, 0.091, 11.851], ["Al", 7.238, 11.024, 11.958], ["Al", 12.009, 10.56, 12.165], ["Al", 4.842, 9.876, 12.35], ["Ti", 9.556, 9.378, 12.423], ["Al", 14.307, 8.838, 12.488], ["Al", 7.154, 8.223, 12.697], ["Al", 11.914, 7.7, 12.835], ["Ti", 4.741, 7.069, 12.857], ["Al", 9.488, 6.561, 12.945], ["Ti", 11.804, 4.925, 13.097], ["Al", 2.313, 5.979, 13.105], ["Al", 7.066, 5.395, 13.199], ["Al", 4.621, 4.303, 13.259], ["Al", 9.379, 3.78, 13.463], ["Al", 2.183, 3.209, 13.496], ["Ti", 6.942, 2.635, 13.656], ["Al", 11.698, 2.085, 13.783], ["Al", 4.49, 1.532, 13.871], ["Al", 9.276, 0.97, 14.051], ["Ti", 2.066, 0.405, 14.151], ["Al", 10.333, 11.349, 14.277], ["Al", 15.094, 10.784, 14.401], ["Al", 7.893, 10.229, 14.523], ["Ti", 12.658, 9.675, 14.664], ["Al", 5.47, 9.09, 14.81], ["Al", 10.213, 8.548, 14.899], ["Al", 3.036, 7.986, 15.004], ["Ti", 7.788, 7.4, 15.143], ["Al", 12.551, 6.861, 15.237], ["Al", 5.354, 6.292, 15.338], ["Al", 10.111, 5.741, 15.429], ["Ti", 2.934, 5.17, 15.526], ["Al", 7.694, 4.603, 15.65], ["Al", 12.437, 4.065, 15.686], ["Al", 5.25, 3.488, 15.818], ["Ti", 10.013, 2.946, 15.956], ["Al", 2.808, 2.384, 16.026], ["Al", 7.568, 1.82, 16.176], ["Al", 0.387, 1.254, 16.301], ["Ti", 5.132, 0.702, 16.412], ["Al", 9.891, 0.133, 16.548], ["Al", 6.214, 11.073, 16.667]], "upper_crystal": {"fills_the_heights_above_A": 16.724, "vectors_A": [[11.9442, 0.0, 0.0], [3.5161, 11.4963, 0.0], [-4.8688, -2.2398, 0.4545]], "atoms_A": [["Ti", 4.279, -4.081, 15.076], ["Al", 2.698, -0.424, 16.667], ["Al", 2.585, -3.224, 17.236], ["Al", 1.958, -2.4, 14.734]]}}, "notes_on_the_results": {"doubts": ["In r²SCAN another form, within 0.01 J/m² of this one, resists 8% less."]}, "run_times": ["r²SCAN relaxation of the bulk, in our DFT code (4 atoms): 11 s on one H100.", "r²SCAN relaxation of the two strained crystals, in our DFT code (4 atoms): 42 s on one H100.", "search for the boundary's low forms, on the learned potentials NEP89, PET-MAD-XS and PET-MAD, 5 runs: 6,455 to 6,484 s each on 32 vCPUs (AMD EPYC, Intel Xeon).", "anneals by molecular dynamics, and relaxations with a learned potential, and not DFT, 3 runs (268 to 288 atoms): 580 to 653 s each on one shared H100.", "r²SCAN relaxation of a form of the boundary, in our DFT code, 12 runs (268 to 288 atoms): 13 to 18 s each on one H100.", "r²SCAN single points of the grains' perfect crystals, in our DFT code, 2 runs (4 atoms): 8 to 16 s each on one H100.", "r²SCAN single point of the bicrystal, in our DFT code, 2 runs (276 to 288 atoms): 54 to 55 s each on one H100.", "PBEsol relaxation of the bulk, in our DFT code (4 atoms): 91 s on 16 vCPUs (AMD EPYC).", "PBEsol single point of the bicrystal, in our DFT code (288 atoms): 38 s on one H100.", "PBEsol single points of the grains' perfect crystals, in our DFT code (4 atoms): 10 s on one H100.", "RPBE relaxation of the bulk, in our DFT code (4 atoms): 50 s on 16 vCPUs (Intel Xeon).", "RPBE single point of the bicrystal, in our DFT code (288 atoms): 33 s on one H100.", "RPBE single points of the grains' perfect crystals, in our DFT code (4 atoms): 15 s on one H100.", "r²SCAN transmission in our DFT code, 2 runs (403 to 409 atoms): 151 to 157 s each on one H100.", "PBEsol transmission in our DFT code (409 atoms): 143 s on one H100.", "LAK transmission in our DFT code (409 atoms): 522 s on one H100."]}